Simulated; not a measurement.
{"formula": "MnRuO4", "space_group": "I4_1md", "property": "lattice thermal conductivity", "of": {"temperature_K": 300}, "method": {"name": "the phonons' Boltzmann equation with three-phonon, four-phonon and isotope scattering but none by electrons or spins, and wave-like tunnelling between branches, on forces from r²SCAN+U", "program": "The DFT code, phono3py 4.13 and FourPhonon 1.3, with our own scripts for the force constants", "known_error": "In our test on six metals, against the lattice's part in published calculations that have the electrons' scattering, three came within 15% and three were about 2 to 4 times too high, and four carbides and nitrides that we checked for their high values were 4 to 9 times too high."}, "notes": ["The conductivity is a mean over directions, for the perfect lattice as it is at 0 K, whether or not that survives to this temperature.", "The force constants were fitted to the forces in 118 randomly displaced supercells, without the long-range forces of Born charges, which need a gap.", "The strongest bonds set the cubic forces' share, which says little of a loosely held atom.", "The carriers' medians are weighted by the heat that each mode carries, and that of the free path needn't be the product of the other two. These medians follow whichever modes still carry the heat, so more scattering can raise them.", "Branches are counted from the lowest at each wavevector.", "The phonons' mesh has 686 wavevectors, and a listed mode's share of the heat is that of all its equivalent wavevectors together. The modes nearest Γ also stand for the longer waves that the mesh misses, so their shares, and those of the lowest frequencies, depend on the mesh.", "Tunnelling between branches is in the conductivity, and is left out of the shares of the heat and of the medians.", "The crystal is taken as perfectly ordered, and any mixing of its elements on one kind of site, as in a solid solution, would usually lower the conductivity, and greatly if their masses differ widely.", "An element's sites are numbered in the order in which the structure lists them.", "The heat capacity and the diffusivity too are the vibrations' alone.", "The supercells' electrons are smeared by 0.2 eV, which weakens any anomaly that comes from the Fermi surface.", "Wavevectors q are in the reciprocal axes of the conventional cell.", "The remaining notes are on the crystal's structure and ground state.", "r²SCAN+U can choose the wrong magnetic order, or give one to a crystal that really has none."], "caution": "Some of these results are doubtful; see the notes after them.", "structure": {"cell": {"a": 6.367, "c": 5.952}, "sites": [["Mn", "4a", 0, 0, 0], ["Ru", "4a", 0, 0, 0.499], ["O", "8b", 0, 0.1946, 0.2414], ["O", "8b", 0, 0.196, 0.7529]], "relaxed_in": "r²SCAN+U (U = 1.7 eV on Mn)", "starting_structure": "a calculated one from the Alexandria database"}, "values": {"conductivity_W_per_m_K": 29, "conductivity_by_axis_W_per_m_K": {"a": 26, "b": 26, "c": 36}, "isotopically_pure_conductivity_W_per_m_K": 30, "conductivity_in_100_nm_grains_W_per_m_K": 16, "conductivity_by_axis_within_one_100_nm_grain_W_per_m_K": {"a": 14, "b": 14, "c": 20}, "frequency_below_which_heat_is_carried_in_100_nm_grains_cm-1": {"50%": 134, "90%": 271}, "percent_of_heat_by_the_lowest_three_branches_in_100_nm_grains": 66, "lattice_thermal_diffusivity_mm2_per_s": 9.7, "isochoric_heat_capacity_MJ_per_m3_K": 3.0, "heat_carriers": {"median_free_path_nm": 68, "median_speed_km_per_s": 4.1, "median_lifetime_ps": 15, "percent_of_heat_capacity_that_carries_half_the_heat": 1.7}, "frequency_below_which_heat_is_carried_cm-1": {"50%": 103, "90%": 229}, "percent_of_heat_by_frequency_cm-1": {"0 to 50": 15, "50 to 100": 30, "100 to 150": 28, "150 to 200": 12, "200 to 250": 8, "250 to 300": 3, "over 300": 4}, "percent_of_heat_by_branch": {"1": 36, "2": 23, "3": 21, "4": 4, "5": 2, "6": 2, "7 to 36": 12}, "modes_that_carry_the_most_heat": [{"branch": 1, "at": "q = (1/7, 0, 0)", "equivalent_wavevectors": 4, "frequency_cm-1": 21, "speed_km_per_s": 2.9, "lifetime_ps": 370, "percent_of_heat": 3.8}, {"branch": 2, "at": "q = (1/7, 0, 0)", "equivalent_wavevectors": 4, "frequency_cm-1": 34, "speed_km_per_s": 4.5, "lifetime_ps": 140, "percent_of_heat": 3.5}, {"branch": 1, "at": "q = (1/7, 0, 1/7)", "equivalent_wavevectors": 8, "frequency_cm-1": 42, "speed_km_per_s": 4.2, "lifetime_ps": 80, "percent_of_heat": 3.2}, {"branch": 3, "at": "q = (0, 0, 1/7)", "equivalent_wavevectors": 2, "frequency_cm-1": 67, "speed_km_per_s": 8.2, "lifetime_ps": 66, "percent_of_heat": 3.1}, {"branch": 3, "at": "q = (1/7, 0, 1/7)", "equivalent_wavevectors": 8, "frequency_cm-1": 89, "speed_km_per_s": 8.0, "lifetime_ps": 20, "percent_of_heat": 2.8}, {"branch": 2, "at": "q = (1/7, 0, 1/7)", "equivalent_wavevectors": 8, "frequency_cm-1": 51, "speed_km_per_s": 4.6, "lifetime_ps": 40, "percent_of_heat": 1.9}, {"branch": 1, "at": "q = (1/7, 1/7, 1/7)", "equivalent_wavevectors": 8, "frequency_cm-1": 50, "speed_km_per_s": 3.8, "lifetime_ps": 61, "percent_of_heat": 1.8}, {"branch": 3, "at": "q = (1/7, 1/7, 1/7)", "equivalent_wavevectors": 8, "frequency_cm-1": 100, "speed_km_per_s": 7.6, "lifetime_ps": 15, "percent_of_heat": 1.8}], "heat_capacity_weighted_anharmonic_linewidth_percent_of_frequency": 0.74, "cubic_forces_at_classical_thermal_displacements_percent_of_harmonic": 14, "four_phonon_percent_of_heat_carrying_phonons_scattering": 3, "tunnelling_percent_of_conductivity": 2}, "ground_state": {"method": "r²SCAN+U", "program": "dft", "energy_above_hull_meV_per_atom": 8, "magnetic_order": "ferrimagnetic", "kind_of_order_is_decided_in_this_method": false}, "notes_on_the_results": {"notes": ["The forces are those of the ferrimagnetic state that was calculated, at 0 K. Its spins or orbitals then have less symmetry than the crystal, so the fit averages the force constants over their domains, and misses the harmonic forces by 4.6%. Heat that the spins carry is left out, and so is their scattering of phonons. That scattering would lower the lattice's part, above all where the spins are disordered.", "In r²SCAN+U the crystal has no gap, or one of under 0.1 eV. Heat that electrons carry, which is most of a good metal's, is left out, and so is their scattering of phonons. In our test, InAs, InSb and black phosphorus, whose calculated gaps are under 0.1 eV, came within 13% of their measured conductivities. Cu, TiC and θ-TaN came within 15% of the lattice's part in published calculations that have that scattering, but W was 4 times as high. Al was about 2 to 3.5 times as high as published even without it. TiN, HfN, TaC and NbC, which were checked for their high values, were 4 to 9 times as high as published lattice parts.", "The conductivity would be 3% higher without four-phonon scattering, and unchanged in the relaxation-time approximation.", "Our own correction for the longest sound waves, which phono3py's mesh samples poorly, gives 12% of the conductivity.", "The grains' walls are taken to scatter every phonon. The conductivity in grains includes 0.58 W/(m K) of tunnelling, which was calculated again with the walls' scattering added to the modes' widths. The values by axis within one grain include tunnelling.", "By the fitted force constants, the lowest optical mode at Γ is 130 cm⁻¹, moving the atoms mostly perpendicular to c, with 100% of its kinetic energy on O (61% on O1 and 39% on O2); and the lowest mode of the waves that double the cell, at the zone-boundary point q = (0, 0, 1), is 119 cm⁻¹, moving the atoms mostly perpendicular to c, with 60% of its kinetic energy on Ru, 23% on Mn and 16% on O. A mode can be low because its atoms are heavy, so these shares needn't show which atom is held most loosely.", "A separate calculation of its harmonic spectrum, by frozen waves, found no imaginary mode at its own wavevectors.", "The remaining notes are on the crystal's structure and ground state.", "The magnetic order is undecided, since a last start reached a state below the one that is given, and no other orders were tried there.", "Relaxed from the opposed order's symmetrised structure and larger moments, the crystal reaches a state with opposed spins that lies 3.8 meV per Mn or Ru atom below the state that is given. That shifts atoms by up to 0.04 Å, and the gain includes any tilts or other moves that come with it.", "In its magnetic order, a distortion shifts atoms by up to 0.01 Å, which is averaged out in the structure that is given.", "The crystal comes out as a metal with its U, which suits insulators: a U favours moments, and an order of charges or orbitals that would open a gap can be missed.", "The ground state leaves out spin–orbit coupling, which is strong on Ru, and can change or remove the moments, and with them the order and any gap."]}, "run_times": {"this_property": ["Drawing of randomly displaced supercells: 2 s on 4 vCPUs (AMD EPYC).", "r²SCAN+U single point, 122 runs (spin-polarised): from 23 s (36 atoms, 45 k-points) to 3.4 min (60 atoms, 96 k-points) on 16 vCPUs, summing to 2.3 h.", "phono3py and FourPhonon, phonon Boltzmann transport with three-phonon scattering and randomly sampled four-phonon processes, after a fit of force constants to given forces (12 atoms, 686 three-phonon q-points): 3.5 min on 16 vCPUs (AMD EPYC).", "Together these used 38 vCPU-hours."]}}